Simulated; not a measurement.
{"formula": "MnOF", "space_group": "P4_12_12", "property": "electric field gradients and quadrupole couplings", "method": {"name": "r²SCAN+U (U = 1.7 eV on Mn)", "program": "dft", "known_error": "In our tests on 74 crystals, none a known magnet or with a U, 83 quadrupole couplings lay typically 10% from the measured ones, but small ones can be far off, and in four salts with nearly degenerate d orbitals Fe's Mössbauer splittings were mostly 1.6 to 3 times too large."}, "notes": ["The gradients are for atoms at rest. Vzz is the tensor's principal value of largest size. A coupling is the size of eQVzz/h, for the isotope's tabulated quadrupole moment Q (Stone, IAEA, INDC(NDS)-0833, 2021).", "The gradients are those of the magnetic state, whose order, uneven filling of the orbitals or slight distortion can give a site a gradient or an asymmetry that the structure's symmetry forbids. Where it makes a site's atoms differ, the largest is given. An NQR line leaves out the hyperfine field of that order, which would split it.", "The remaining notes are on the crystal's structure and ground state.", "In our tests on oxides, the gap in r²SCAN with a U missed measured ones by 0.5 eV on average, and was about as often too wide as too narrow.", "r²SCAN+U can choose the wrong magnetic order, or give one to a crystal that really has none."], "caution": "Some of these results are doubtful; see the notes after them.", "structure": {"cell": {"a": 4.566, "c": 6.199}, "sites": [["Mn", "4a", 0.029, 0.029, 0], ["O", "4a", 0.324, 0.324, 0], ["F", "4a", 0.727, 0.727, 0]], "relaxed_in": "r²SCAN+U (U = 1.7 eV on Mn)", "starting_structure": "a calculated one from the Alexandria database"}, "values": {"sites": {"Mn": {"Vzz_1e21_V_per_m2": 0.69, "asymmetry": 0.31, "Vzz_axis": "at 90° to its shortest bond (to O)", "isotope": "55Mn", "quadrupole_coupling_size_MHz": 5.5, "highest_NQR_line_MHz": 1.62}, "O": {"Vzz_1e21_V_per_m2": -11.3, "asymmetry": 0.12, "isotope": "17O", "quadrupole_coupling_size_MHz": 6.99, "highest_NQR_line_MHz": 2.09}, "F": {"Vzz_1e21_V_per_m2": 8.58, "asymmetry": 0.9}}}, "ground_state": {"method": "r²SCAN+U", "program": "dft", "energy_above_hull_meV_per_atom": 17, "magnetic_order": "ferromagnetic"}, "notes_on_the_results": {"notes": ["By Löwdin's projections, Mn's d orbitals hold 4.96 electrons, and dxy + dx²−y² − (dxz + dyz)/2 − dz² is +0.04, with z along the axis of Vzz. These counts move charge from anions to cations, so they compare only between sites with like neighbours, and to about 0.03 electron. A positive imbalance makes Vzz more positive, but uneven p orbitals, which aren't counted, often outweigh it.", "Where the asymmetry is near 1, Vzz's sign and axis say little.", "The remaining notes are on the crystal's structure and ground state.", "The gap depends on the magnetic order: on the k-points of the final runs in r²SCAN+U, an order with opposed spins at +11.0 meV per Mn has a gap about 0.5 eV wider than the given order's.", "The electrons with a U may settle in several states, and this is the lowest that a search found in this cell."]}, "run_times": {"this_property": ["r²SCAN+U single point with electric field gradients (12 atoms, 320 k-points, spin-polarised): 56 s on 4 vCPUs (AMD EPYC).", "r²SCAN+U single point (12 atoms, 320 k-points, spin-polarised): 59 s on 4 vCPUs (AMD EPYC).", "Together these used 7.7 vCPU-minutes."]}}